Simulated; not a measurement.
{"formula": "C24H20BrNO3", "space_group": "P1", "property": "effective masses", "method": {"name": "r²SCAN+rVV10 without spin–orbit coupling or phonons, as the bare bands' conductivity masses, averaged over each edge's carriers at 300 K", "program": "The DFT code and BoltzTraP2 26.3.1"}, "notes": ["A carrier's mass is the harmonic mean over directions.", "The distance to the next band is the least at one k-point, among the states within 0.1 eV of the edge.", "A density-of-states mass gives the effective density of states at 300 K, and can lie under the conductivity mass where a band isn't parabolic.", "Values are capped at 50 mₑ. A heavier mass is only rough, and the interpolation's noise can make it far too light.", "Coordinates of k are in the reciprocal axes of the conventional cell.", "The remaining notes are on the crystal's structure and ground state.", "In a crystal of molecules, the gap in r²SCAN+rVV10 was typically 35 to 45% narrower than by G₀W₀ in our tests."], "values": {"electron_mass_mₑ": 4.8, "electron_masses_by_direction_mₑ": {"at 12° from the normal to the ab plane": 2.5, "at 11° from a": 5.5, "at 11° from the normal to the ac plane": 23}, "electron_density_of_states_mass_mₑ": 4.9, "effective_density_of_conduction_states_at_300_K_per_cm3": 2.7e+20, "conduction_bottom_at": "Γ", "distance_to_the_next_conduction_band_eV": 0.11, "hole_mass_mₑ": 34, "hole_masses_by_direction_mₑ": {"at 8° from [101]": 20, "at 21° from [1−10]": 40, "at 14° from [11−1]": "over 50"}, "hole_density_of_states_mass_mₑ": 14, "effective_density_of_valence_states_at_300_K_per_cm3": 1.3e+21, "valence_top_at": "zone-boundary point k = (0, 0.5, 0)", "distance_to_the_next_valence_band_eV": 0.0}, "structure": {"cell": {"a": 7.134, "b": 8.184, "c": 9.341, "alpha": 72.45, "beta": 79.48, "gamma": 71.26}, "sites": [["C", "1a", 0, 0, 0], ["C", "1a", 0.0046, 0.2558, 0.3707], ["C", "1a", 0.0647, 0.4957, 0.6695], ["C", "1a", 0.1068, 0.8536, 0.2514], ["C", "1a", 0.1002, 0.5241, 0.9164], ["C", "1a", 0.1347, 0.9585, 0.1045], ["C", "1a", 0.1572, 0.7719, 0.5241], ["C", "1a", 0.1961, 0.472, 0.7863], ["C", "1a", 0.2091, 0.5087, 0.0309], ["C", "1a", 0.2544, 0.8061, 0.3635], ["C", "1a", 0.3883, 0.0295, 0.6749], ["C", "1a", 0.4014, 0.3977, 0.7732], ["C", "1a", 0.414, 0.4364, 0.0146], ["C", "1a", 0.4646, 0.8489, 0.7445], ["C", "1a", 0.471, 0.1019, 0.5327], ["C", "1a", 0.5117, 0.377, 0.8892], ["C", "1a", 0.6206, 0.7419, 0.6714], ["C", "1a", 0.6275, -0.0054, 0.4596], ["C", "1a", 0.7031, 0.8128, 0.5274], ["C", "1a", 0.805, 0.8309, 0.1857], ["C", "1a", 0.8358, 0.9331, 0.0402], ["C", "1a", 0.8463, 0.5244, 0.4391], ["C", "1a", 0.8841, 0.6935, 0.454], ["C", "1a", 0.9378, 0.793, 0.2924], ["H", "1a", 0.0203, 0.0863, 0.8883], ["H", "1a", 0.0517, 0.8947, 0.5462], ["H", "1a", 0.1574, 0.1728, 0.3637], ["H", "1a", 0.1366, 0.5545, 0.1297], ["H", "1a", 0.2634, 1.01, 0.0733], ["H", "1a", 0.2684, 0.7223, 0.604], ["H", "1a", 0.2653, 0.1138, 0.7301], ["H", "1a", 0.3269, 0.9112, 0.3424], ["H", "1a", 0.3724, 0.6851, 0.3518], ["H", "1a", 0.4007, 0.7903, 0.8553], ["H", "1a", 0.4146, 0.2429, 0.4773], ["H", "1a", 0.4781, 0.3606, 0.6714], ["H", "1a", 0.672, 0.3226, 0.8782], ["H", "1a", 0.6775, 0.6016, 0.7254], ["H", "1a", 0.689, 0.0547, 0.3488], ["H", "1a", 0.6749, 0.7819, 0.2183], ["H", "1a", 0.7309, 0.9624, 0.9588], ["H", "1a", 0.9166, 0.1938, 0.4672], ["H", "1a", 0.9381, 0.2802, 0.2672], ["H", "1a", 0.9398, 0.5805, 0.9271], ["O", "1a", 0.0163, 0.4199, 0.389], ["O", "1a", 0.685, 0.5004, 0.451], ["O", "1a", 0.9641, 0.3911, 0.6912], ["N", "1a", 0.0506, 0.6392, 0.5482], ["Br", "1a", 0.5634, 0.4318, 0.1654]], "relaxed_in": "r²SCAN+rVV10", "starting_structure": "a measured one from the Crystallography Open Database"}, "ground_state": {"method": "r²SCAN+rVV10", "program": "dft", "energy_above_hull_meV_per_atom": 223, "magnetic_order": "none"}, "notes_on_the_results": {"notes": ["Holes, whose edge lies at the zone-boundary point k = (0, 0.5, 0): 19.6 mₑ at 8° from [101], 40.0 at 21° from [1−10] and 91 at 14° from [11−1], with a harmonic mean of 34.5. Their density-of-states mass, with all bands and valleys, is 13.6 mₑ. At the edge's own wavevector, the next band lies 0.18 eV lower. Among the states within 0.1 eV of the edge, that vertical distance falls to zero."], "on_the_method": {"known_error": "We have no test on crystals of molecules or on bands as narrow as its electrons' and holes', whose masses depend strongly on the functional, and whose real carriers often hop as small polarons."}}, "run_times": {"this_property": ["r²SCAN+rVV10 single point with band energies, 4 runs (49 atoms, 24 k-points): from 30 s (bands at 62 k-points) to 67 s (bands at 320 k-points) on 16 vCPUs (AMD EPYC), summing to 3.6 min.", "BoltzTraP2, band interpolation and Boltzmann transport (49 atoms, 9 bands, 330 irreducible k-points): 4 s on 4 vCPUs (AMD EPYC).", "Together these used 57 vCPU-minutes."]}}